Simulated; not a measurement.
{"formula": "C34H28O16", "space_group": "P-1", "property": "orbital make-up of the electronic states", "method": {"name": "r²SCAN+rVV10, with Löwdin's projections of the states", "program": "our DFT code", "known_error": "In our tests on 61 crystals, our DFT code and VASP agreed within 0.05 eV on a centre and 1 point on a share nine times in ten, but another choice of orbitals often changes a share by 10 to 60% of itself, and typically moves a centre by 0.1 eV, or by 0.3 for an early metal's d and 0.7 for a metal's p."}, "notes": ["Our DFT code projects the states on free atoms' orbitals, made orthogonal by Löwdin's method, and our own script averages over energy, so counts and shares are approximate.", "A shell's centre is the mean energy of the middle 80% of its filled states, over all its element's atoms, and its marks are the means around their 10% and 90% points. Its count includes its share of the bonds, so a formally empty shell has one too.", "What a shell has below the lowest energy that is counted, as in the 2s bands of N, O and F, is left out, so its count can be short.", "Energies are from the valence-band top, and states are counted down to −12 eV. A shell may have gaps between its marks, so its centre is a mean and needn't be a level. Weight in a distant band can pull a mark far out, and the centre too.", "The shares of the highest filled and the lowest empty state are means over any states that are degenerate with them. Those within 0.3 eV can differ, since a flatter band nearby can outweigh that state.", "The rest of the states lies in shells that aren't named, such as most elements' outer s, or in no orbital, as between the atoms."], "caution": "The crystal's structure or ground state is in some doubt; see the notes after the results.", "values": {"filled_shells": {"C 2p": {"electrons_per_atom": 2.5, "centre_eV": -5.86, "lower_mark_eV": -9.6, "upper_mark_eV": -2.3}, "H 1s": {"electrons_per_atom": 0.7, "centre_eV": -5.86, "lower_mark_eV": -9.8, "upper_mark_eV": -3.2}, "O 2p": {"electrons_per_atom": 4.3, "centre_eV": -4.64, "lower_mark_eV": -8.3, "upper_mark_eV": -1.9}}, "shares_within_0.3_eV_of_the_valence_band_top_percent": {"C 2p": 93, "O 2p": 6, "the rest": 1}, "shares_within_0.3_eV_of_the_conduction_band_bottom_percent": {"C 2p": 89, "O 2p": 8, "the rest": 3}, "shares_of_the_highest_filled_state_percent": {"C 2p": 96, "O 2p": 3, "the rest": 1}, "shares_of_the_lowest_empty_state_percent": {"C 2p": 88, "O 2p": 9, "the rest": 3}}, "structure": {"cell": {"a": 5.693, "b": 11.862, "c": 11.99, "alpha": 115.08, "beta": 96.82, "gamma": 96.09}, "sites": [["C", "2i", 0.0136, 0.0182, 0.2919], ["C", "2i", 0.0165, 0.7007, 0.7832], ["C", "2i", 0.0514, 0.1087, 0.2361], ["C", "2i", 0.0552, 0.7857, 0.7282], ["C", "2i", 0.1334, 0.2785, 0.1312], ["C", "2i", 0.1518, 0.5931, 0.7522], ["C", "2i", 0.1767, 0.3667, 0.0736], ["C", "2i", 0.2043, 0.0823, 0.1451], ["C", "2i", 0.2235, 0.7619, 0.6375], ["C", "2i", 0.2527, 0.1715, 0.0943], ["C", "2i", 0.2694, 0.12, 0.678], ["C", "2i", 0.2897, 0.4362, 0.591], ["C", "2i", 0.3045, 0.5792, 0.116], ["C", "2i", 0.2996, 0.7765, 0.4555], ["C", "2i", 0.3091, 0.9747, 0.1056], ["C", "2i", 0.4164, 0.1521, 0.0137], ["C", "2i", 0.471, 0.954, 0.0226], ["H", "2i", 0.1914, 0.2042, 0.725], ["H", "2i", 0.2005, 0.0748, 0.5775], ["H", "2i", 0.2309, 0.5454, 0.0174], ["H", "2i", 0.2673, 0.3644, 0.6249], ["H", "2i", 0.2359, 0.6637, 0.1718], ["H", "2i", 0.2557, 0.3928, 0.4895], ["H", "2i", 0.2243, 0.821, 0.4], ["H", "2i", 0.2713, 0.906, 0.1413], ["H", "2i", 0.3031, 0.6771, 0.397], ["H", "2i", 0.4696, 0.4925, 0.6289], ["H", "2i", 0.4641, 0.1426, 0.6964], ["H", "2i", 0.4584, 0.2193, 0.9771], ["H", "2i", 0.4792, 0.8267, 0.5067], ["H", "2i", 0.5001, 0.5959, 0.1307], ["O", "2i", 0.1159, 0.5187, 0.6296], ["O", "2i", 0.1398, 0.786, 0.5424], ["O", "2i", 0.1753, 0.9929, 0.3481], ["O", "2i", 0.1674, 0.3312, 0.962], ["O", "2i", 0.216, 0.0333, 0.7305], ["O", "2i", 0.2304, 0.4869, 0.1594], ["O", "2i", 0.2811, 0.5777, 0.8305], ["O", "2i", 0.4119, 0.7258, 0.6486]], "relaxed_in": "r²SCAN+rVV10", "starting_structure": "a measured one from the Crystallography Open Database"}, "ground_state": {"method": "r²SCAN+rVV10", "program": "our DFT code", "energy_above_hull_meV_per_atom": 240, "magnetic_order": "none"}, "notes_on_the_results": {"notes": ["The remaining notes are on the crystal's structure and ground state.", "Its volume ends 7% smaller than in the measured structure from which it began. The calculation leaves out thermal and zero-point expansion.", "In our tests on crystals of molecules, so narrow a gap in r²SCAN+rVV10 was typically 25 to 40% narrower than HSE06's, which may itself be too narrow."]}, "run_times": {"this_property": ["Our DFT code, r²SCAN+rVV10 single point with density of states (78 atoms, 45 k-points, 360-point k-mesh for the density of states): 3.2 min on 16 vCPUs (AMD EPYC)."]}}